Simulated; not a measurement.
{"formula": "Fe3O4", "space_group": "Imma", "property": "band gap and magnetic moments under pressure", "method": {"name": "r²SCAN+U (U = 2.5 eV on Fe), from cells of slightly less and more volume with the shape and atoms relaxed, at 0 K", "program": "dft", "known_error": "In our tests of r²SCAN on nine mostly stiff crystals without moments, the gap's dE/d ln V was on average 1.0 eV from the measured one and its dE/dP 7 meV per GPa, though a soft crystal's error per GPa can be many times that, and those tests say nothing of a magnet's slopes."}, "notes": ["The remaining notes are on the crystal's structure and ground state.", "In our tests on oxides, the gap in r²SCAN with a U missed measured ones by 0.5 eV on average, and was about as often too wide as too narrow.", "r²SCAN+U can choose the wrong magnetic order, or give one to a crystal that really has none."], "caution": "Some of these results are doubtful; see the notes after them.", "values": {"gap_slope_with_pressure_meV_per_GPa": -11.7, "gap_slope_with_log_volume_eV": 2.22, "least_direct_gap_slope_with_log_volume_eV": 1.98, "log_moment_slope_with_log_volume": 0.13, "hydrostatic_bulk_modulus_GPa": 189}, "measured": ["Measured on Fe3O4 (magnetite, Fd-3m): bulk modulus 180 GPa (single crystal, isothermal, natural crystal, single-crystal X-ray diffraction).", "Measured on Fe3O4 (magnetite, Fd-3m): bulk modulus 181 GPa (single crystal, isothermal, diamond anvil cell XRD).", "Measured on Fe3O4 (magnetite (spinel), Fd-3m): bulk modulus 183 GPa (298 K, isothermal, K' fixed at 4.0, X-ray diffraction)."], "structure": {"cell": {"a": 5.914, "b": 5.979, "c": 8.506}, "sites": [["Fe", "4a", 0, 0, 0], ["Fe", "4c", 0.25, 0.25, 0.25], ["Fe", "4e", 0, 0.25, 0.6309], ["O", "8h", 0, 0.0041, 0.2382], ["O", "8i", 0.2358, 0.25, 0.9982]], "relaxed_in": "r²SCAN+U (U = 2.5 eV on Fe)", "starting_structure": "a calculated one from the Materials Project"}, "ground_state": {"method": "r²SCAN+U", "program": "dft", "energy_above_hull_meV_per_atom": 0, "band_gap_eV": 0.46, "magnetic_order": "ferrimagnetic"}, "notes_on_the_results": {"notes": ["With 2% less and more volume (steps of 0.02 in ln V), and the shape and atoms relaxed, in the same magnetic order, the pressure changes by +3.95 and −3.63 GPa, which is a bulk modulus of 189 GPa. Each 1% of volume changes a by 0.33%, b by 0.33% and c by 0.34%.", "The r²SCAN+U gap changes by −45 meV when squeezed and by +44 meV when stretched, so dE/d ln V is 2.22 eV and dE/dP is −11.7 meV per GPa.", "The least direct gap changes by −40 meV when squeezed and by +40 meV when stretched, so its dE/d ln V is 1.98 eV and its dE/dP is −10.5 meV per GPa.", "The integral of the spin density's size, which is 1.78 μB per atom, changes by −0.27% when squeezed and by +0.26% when stretched, so d ln m/d ln V is 0.13. The net moment doesn't change.", "Its elastic constants didn't settle whether the structure is mechanically stable, and these results are for it with its symmetry kept."]}, "run_times": {"this_property": ["r²SCAN+U relaxation in a fixed cell, 6 runs (14 atoms, 245 k-points, spin-polarised): from 21 s (1 step) to 2.7 min (4 steps) on 16 vCPUs, summing to 6.7 min.", "r²SCAN+U single point with band energies, 3 runs (14 atoms, 245 k-points, bands at 57 k-points, spin-polarised): 15 to 23 s each on 16 vCPUs, summing to 54 s.", "Together these used 2.0 vCPU-hours."]}}